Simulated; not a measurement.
{"formula": "Zn2V3O8", "space_group": "P6_3mc", "property": "refractive index and optical absorption", "method": {"name": "r²SCAN+U by independent particles, moved to HSE06's gap, without excitons, local fields, phonons or spin–orbit coupling", "program": "dft", "known_error": "We have no test on magnets, and in our tests on 54 other crystals with direct gaps over 1.2 eV, it missed the refractive index measured below the gap by 3% on average."}, "notes": ["HSE06 can hold up moments and open a false gap in a compound that is really a metal, as many with one d electron or a mixed valence are.", "The onsets share the error of HSE06's gap. In our tests on seven magnetic oxides of Ti or V, HSE06's gap was 0.9 to 2.2 eV wider than the measured one.", "Coordinates of k are in the reciprocal axes of the conventional cell.", "The remaining notes are on the crystal's structure and ground state.", "r²SCAN+U can choose the wrong magnetic order, or give one to a crystal that really has none.", "A U can give moments to a compound with one d electron that really has none, as it does the metal SrVO₃, and VO₂, whose ions really pair."], "caution": "Some of these results are doubtful; see the notes after them.", "structure": {"cell": {"a": 5.806, "c": 9.385}, "sites": [["Zn", "2b", "1/3", "2/3", 0], ["Zn", "2b", "1/3", "2/3", 0.3998], ["V", "6c", 0.161, 0.839, 0.6813], ["O", "2a", 0, 0, 0.0689], ["O", "2b", "1/3", "2/3", 0.791], ["O", "6c", 0.1632, 0.8368, 0.2792], ["O", "6c", 0.4832, 0.5168, 0.5624]], "relaxed_in": "r²SCAN+U (U = 1 eV on V)", "starting_structure": "a calculated one from the Materials Project"}, "values": {"refractive_index_at_long_wavelengths": 2.37, "electronic_permittivity": 5.61, "refractive_index_at_589_nm": 2.62, "refractive_index_at_589_nm_by_polarisation": {"across c": 2.78, "along c": 2.26}, "birefringence_at_long_wavelengths": 0.335, "birefringence_at_589_nm": 0.526, "abbe_number": null, "onset_of_direct_absorption_at_1_per_μm_eV": 2.41, "onset_above_band_gap_eV": 0.01, "onset_of_direct_absorption_at_10_per_μm_eV": 2.47, "direct_absorption_at_589_nm_per_μm": 0, "efficiency_of_an_ideal_solar_cell_0.5_μm_thick_by_direct_absorption_percent": 14.3}, "ground_state": {"method": "r²SCAN+U", "program": "dft", "energy_above_hull_meV_per_atom": 35, "magnetic_order": "ferromagnetic", "kind_of_order_is_decided_in_this_method": false}, "notes_on_the_results": {"notes": ["Every transition is moved up by 1.53 eV, which makes the least direct gap 2.41 eV, as in HSE06. That is also its band gap, to within 0.02 eV.", "The transition across r²SCAN+U's least direct gap, at a point near k = (0.35, 0.29, 0), is weak: its Kane energy 2|p|²/m is 0.14 eV, as a mean over polarisations (0.19 across c and 0.04 along c). Several states lie at each end, and the Kane energy is summed over those at one end. The first transition at that point whose mean Kane energy is 1 eV or more lies 2.04 eV higher. But absorption is strong just above that gap, so the transition across the least direct gap doesn't describe the edge.", "Up to 9 eV, the mean ε₂, smoothed by 0.1 eV, has 5 peaks, of which the lowest in energy and the most prominent are 3.1 at 3.0 eV, 5.1 at 5.1 eV, 5.4 at 5.7 eV and 7.2 at 8.6 eV.", "The mean index rises by 0.3466 from 656 to 486 nm, for an Abbe number of 4.7, which doesn't count, since the crystal absorbs at or near those wavelengths.", "Sunlight (AM1.5G) offers 7.5 mA/cm² above the band gap of 2.40 eV, of which a film 500 nm thick on a mirror, with no reflection at its front, absorbs 7.4. With only the radiative loss of a perfect absorber with that gap, a film's efficiency would be 14.3%. That is as uncertain as the absorption near the edge.", "The shift exceeds the gap that it corrects, so the strength of the absorption near the edge is uncertain. Where that absorption is strong, the index is uncertain too, even at long wavelengths. In a magnet one shift for all transitions is crude, and those within an ion's own shell, which colour many such crystals, are missing.", "The remaining notes are on the crystal's structure and ground state.", "Another structure of this formula, one from the Materials Project in space group P31c, lies 7 meV per atom below the crystal.", "The magnetic order is undecided, since the lowest states are too close to rank with confidence."]}, "run_times": {"this_property": ["HSE06 single point with band energies (26 atoms, 48 k-points, bands at 6 k-points, spin-polarised): 2.8 min on 16 vCPUs (AMD EPYC).", "r²SCAN+U single point with independent-particle optics (26 atoms, 196 k-points, 210 bands, k·p interpolation between the k-points, spin-polarised): 77 s on 16 vCPUs (AMD EPYC).", "r²SCAN+U single point with independent-particle optics (26 atoms, 196 k-points, 1 k-point for the optics, 62 empty bands, spin-polarised): 2.4 min on 4 vCPUs (Intel Xeon 6975P-C).", "Together these used 75 vCPU-minutes."]}}